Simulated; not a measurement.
{"series": "A molecule breaks one of a surface atom's bonds (the etchant: HF; the surface: Si(111), with one H on each top Si atom; the site: 1; the bond: to *Si (a back bond); the atom's end groups: HCl₂; the atom's bonds to the solid: 1; the added atom: Si)", "what_changes": "the proton's relay", "about": "These values are gathered from the members' own records, and the series may have further members that aren't given here. A pair of members is compared in the methods that have both. The methods disagree on it if two put it in opposite orders, each by more than any stated margin, and it's otherwise too close to tell if one is within that margin. Signs are counted likewise. A percentage is null where the mean size is within the margin. Agreement between methods doesn't show that they're right.", "quantities": [{"quantity": "the barrier from the lowest earlier minimum on the surface to the saddle, in eV"}, {"quantity": "the largest rise on the whole way from the reactants to the products, any desorption included, in eV"}, {"quantity": "the saddle's energy from the gas, in eV"}, {"quantity": "the adsorption energy, in eV", "methods_and_checks": ["Plane-wave PAW DFT on slabs in VASP 6.6.1, with no zero-point terms. A learned potential proposed the structures, r²SCAN+rVV10 converged them, and any other method is a single point on those. Where 17 saddles from the same search were set against experiments, mostly for small molecules on silicon and metals, r²SCAN+rVV10's energy from the gas was off by 0.38 eV on average (70% of their mean size), and too low in 16. Against seven measured activation energies of eliminations from silanes, halodisilanes and germanes in the gas, r²SCAN+rVV10 with zero-point terms was off by 0.18 eV on average (8%), and missed our mark on the changes between like reactions (0.28 eV off, or about 100% of their mean size). On those molecules ωB97M-V (7%) and CCSD(T) (5%) met our marks. The highest step of one atom's removal didn't predict the measured activation energies of eight whole etches of Si and SiO₂, and missed our mark. Three of those, all by halogens or their atoms, had a stage for which no path to a stable product was found, and the other five were off by 0.8 eV on average (about 80%). These checks, and any counts of repeated searches, are from calculations in our DFT code, another code. The quickest 26 of 28 steps that were searched afresh in both codes had the same sort of outcome, though in one a search found only a part of the path. Their r²SCAN+rVV10 barriers and other energies differed by a mean 0.018 eV (under 2%), and by at most 0.05 eV but for two reaction energies (0.13 and 0.28 eV), whose searches probably found different products. The other 2 weren't compared. RPBE has no dispersion term, so can put a state that dispersion binds, as it does a large adsorbed molecule, far too high. The methods' agreement is therefore also counted without it. A value “on a cluster” is a hybrid's on the slab, corrected to the named method on a cluster that is cut from it, and so isn't independent of that hybrid's."], "members": [{"member": "H₂O", "note": "Its own record lists a doubt.", "r²SCAN+rVV10": -0.83, "CCSD(T) on a cluster": -0.67, "HSE06-D3(BJ)": -0.76, "rev-vdW-DF2": -0.77, "RPBE": -0.28, "ωB97M-V on a cluster": -0.72}, {"member": "none", "r²SCAN+rVV10": -0.23, "CCSD(T) on a cluster": -0.16, "HSE06-D3(BJ)": -0.2, "rev-vdW-DF2": -0.21, "RPBE": -0.02, "ωB97M-V on a cluster": -0.19}], "agreement": {"margin": 0.03, "all methods but CCSD(T) on a cluster and RPBE and ωB97M-V on a cluster": {"on_each_member's_sign": {"agree": 2, "disagree": 0}, "on_each_pair's_order": {"agree": 1, "disagree": 0}}, "all methods": {"on_each_member's_sign": {"agree": 1, "disagree": 0, "too_close_to_tell": 1}, "on_each_pair's_order": {"agree": 1, "disagree": 0}}, "HSE06-D3(BJ) against r²SCAN+rVV10": {"on_each_member's_sign": {"agree": 2, "disagree": 0}, "on_each_pair's_order": {"agree": 1, "disagree": 0}, "mean_difference": 0.05, "mean_absolute_difference_as_percent_of_the_mean_size": 9.4, "mean_absolute_difference_in_changes_between_members_as_percent_of_their_mean_size": 6.7}, "rev-vdW-DF2 against r²SCAN+rVV10": {"on_each_member's_sign": {"agree": 2, "disagree": 0}, "on_each_pair's_order": {"agree": 1, "disagree": 0}, "mean_difference": 0.04, "mean_absolute_difference_as_percent_of_the_mean_size": 7.5, "mean_absolute_difference_in_changes_between_members_as_percent_of_their_mean_size": 6.7}, "CCSD(T) on a cluster against r²SCAN+rVV10": {"on_each_member's_sign": {"agree": 2, "disagree": 0}, "on_each_pair's_order": {"agree": 1, "disagree": 0}, "mean_difference": 0.115, "mean_absolute_difference_as_percent_of_the_mean_size": 21.7, "mean_absolute_difference_in_changes_between_members_as_percent_of_their_mean_size": 15.0}, "RPBE against r²SCAN+rVV10": {"on_each_member's_sign": {"agree": 1, "disagree": 0, "too_close_to_tell": 1}, "on_each_pair's_order": {"agree": 1, "disagree": 0}, "mean_difference": 0.38, "mean_absolute_difference_as_percent_of_the_mean_size": 71.7, "mean_absolute_difference_in_changes_between_members_as_percent_of_their_mean_size": 56.7}, "ωB97M-V on a cluster against r²SCAN+rVV10": {"on_each_member's_sign": {"agree": 2, "disagree": 0}, "on_each_pair's_order": {"agree": 1, "disagree": 0}, "mean_difference": 0.075, "mean_absolute_difference_as_percent_of_the_mean_size": 14.2, "mean_absolute_difference_in_changes_between_members_as_percent_of_their_mean_size": 11.7}}}, {"quantity": "the reaction energy, in eV", "methods_and_checks": ["Plane-wave PAW DFT on slabs in VASP 6.6.1, with no zero-point terms. A learned potential proposed the structures, r²SCAN+rVV10 converged them, and any other method is a single point on those. Where 17 saddles from the same search were set against experiments, mostly for small molecules on silicon and metals, r²SCAN+rVV10's energy from the gas was off by 0.38 eV on average (70% of their mean size), and too low in 16. Against seven measured activation energies of eliminations from silanes, halodisilanes and germanes in the gas, r²SCAN+rVV10 with zero-point terms was off by 0.18 eV on average (8%), and missed our mark on the changes between like reactions (0.28 eV off, or about 100% of their mean size). On those molecules ωB97M-V (7%) and CCSD(T) (5%) met our marks. The highest step of one atom's removal didn't predict the measured activation energies of eight whole etches of Si and SiO₂, and missed our mark. Three of those, all by halogens or their atoms, had a stage for which no path to a stable product was found, and the other five were off by 0.8 eV on average (about 80%). These checks, and any counts of repeated searches, are from calculations in our DFT code, another code. The quickest 26 of 28 steps that were searched afresh in both codes had the same sort of outcome, though in one a search found only a part of the path. Their r²SCAN+rVV10 barriers and other energies differed by a mean 0.018 eV (under 2%), and by at most 0.05 eV but for two reaction energies (0.13 and 0.28 eV), whose searches probably found different products. The other 2 weren't compared. RPBE has no dispersion term, so can put a state that dispersion binds, as it does a large adsorbed molecule, far too high. The methods' agreement is therefore also counted without it. A value “on a cluster” is a hybrid's on the slab, corrected to the named method on a cluster that is cut from it, and so isn't independent of that hybrid's. A relay comes back unchanged, so it can't change this energy. Any differences here only show which forms of the surface and the product each case's search found."], "members": [{"member": "H₂O", "note": "Its own record lists a doubt.", "r²SCAN+rVV10": -1.13, "CCSD(T) on a cluster": -1.02, "HSE06-D3(BJ)": -0.75, "rev-vdW-DF2": -0.94, "RPBE": -1.41, "ωB97M-V on a cluster": -1.04}, {"member": "none", "r²SCAN+rVV10": -1.13, "CCSD(T) on a cluster": -1.02, "HSE06-D3(BJ)": -0.76, "rev-vdW-DF2": -0.93, "RPBE": -1.41, "ωB97M-V on a cluster": -1.04}], "agreement": {"margin": 0.03, "all methods but CCSD(T) on a cluster and RPBE and ωB97M-V on a cluster": {"on_each_member's_sign": {"agree": 2, "disagree": 0}, "on_each_pair's_order": {"agree": 0, "disagree": 0, "too_close_to_tell": 1}}, "all methods": {"on_each_member's_sign": {"agree": 2, "disagree": 0}, "on_each_pair's_order": {"agree": 0, "disagree": 0, "too_close_to_tell": 1}}, "HSE06-D3(BJ) against r²SCAN+rVV10": {"on_each_member's_sign": {"agree": 2, "disagree": 0}, "on_each_pair's_order": {"agree": 0, "disagree": 0, "too_close_to_tell": 1}, "mean_difference": 0.375, "mean_absolute_difference_as_percent_of_the_mean_size": 33.2, "mean_absolute_difference_in_changes_between_members_as_percent_of_their_mean_size": null}, "rev-vdW-DF2 against r²SCAN+rVV10": {"on_each_member's_sign": {"agree": 2, "disagree": 0}, "on_each_pair's_order": {"agree": 0, "disagree": 0, "too_close_to_tell": 1}, "mean_difference": 0.195, "mean_absolute_difference_as_percent_of_the_mean_size": 17.3, "mean_absolute_difference_in_changes_between_members_as_percent_of_their_mean_size": null}, "CCSD(T) on a cluster against r²SCAN+rVV10": {"on_each_member's_sign": {"agree": 2, "disagree": 0}, "on_each_pair's_order": {"agree": 0, "disagree": 0, "too_close_to_tell": 1}, "mean_difference": 0.11, "mean_absolute_difference_as_percent_of_the_mean_size": 9.7, "mean_absolute_difference_in_changes_between_members_as_percent_of_their_mean_size": null}, "RPBE against r²SCAN+rVV10": {"on_each_member's_sign": {"agree": 2, "disagree": 0}, "on_each_pair's_order": {"agree": 0, "disagree": 0, "too_close_to_tell": 1}, "mean_difference": -0.28, "mean_absolute_difference_as_percent_of_the_mean_size": 24.8, "mean_absolute_difference_in_changes_between_members_as_percent_of_their_mean_size": null}, "ωB97M-V on a cluster against r²SCAN+rVV10": {"on_each_member's_sign": {"agree": 2, "disagree": 0}, "on_each_pair's_order": {"agree": 0, "disagree": 0, "too_close_to_tell": 1}, "mean_difference": 0.09, "mean_absolute_difference_as_percent_of_the_mean_size": 8.0, "mean_absolute_difference_in_changes_between_members_as_percent_of_their_mean_size": null}}}]}